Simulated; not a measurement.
{"formula": "C20H15I2NO", "space_group": "P-1", "property": "relaxed structure and formation energy", "method": {"name": "r²SCAN+rVV10", "program": "dft", "known_error": "On molecular and organic crystals with hydrogen in our tests, none with a Hubbard U, it put 14 formation energies 0.1 eV per atom below their measured enthalpies, and made volumes 5% too small, on average. Its competing phases and elements may have used any of our builds. Put on one zero, their energies agreed within 0.13 meV per atom in nine of ten, but about one magnetic run in fifty ended in another state."}, "notes": ["The values with spin–orbit coupling rest on a further run, with no atom moved. All the others leave it out.", "The hull is built from a list of measured and predicted phases of these elements, in the same method. Most of those were relaxed by a learned potential and then loosely by DFT, which in a few left the potential's cell as it was.", "The formation energy leaves out zero-point energy, which matters with so much hydrogen.", "The cohesive energy is relative to free atoms, and not to free molecules.", "An organic compound can lie far above the hull and still keep, since its bonds change only over high barriers.", "The groups are judged by their atoms' distances, and leave out bonds to metals.", "A label such as C1 counts that element's sites, in the structure's order.", "The formation energy is relative to graphite, H₂ molecules, O₂ molecules, N₂ molecules and solid I₂.", "Our list of phases has no other structure of this formula, so none was compared.", "In a crystal of molecules, the gap in r²SCAN+rVV10 was typically 35 to 45% narrower than by G₀W₀ in our tests."], "values": {"formation_energy_eV_per_atom": 0.0, "energy_above_hull_meV_per_atom": 236, "cohesive_energy_eV_per_atom": 5.12, "band_gap_eV": 3.75, "gap_is_direct": false, "least_direct_gap_eV": 3.78, "density_g_per_cm3": 1.94, "volume_Å3_per_atom": 11.81, "magnetic_order": "none", "formation_energy_with_spin_orbit_eV_per_atom": 0.001, "band_gap_with_spin_orbit_eV": 3.71, "least_direct_gap_with_spin_orbit_eV": 3.74, "covalent_groups_of_non_metals_per_formula_unit": {"C20H15I2NO": 1}, "dimensions_of_bonding": 0, "is_polar": false, "nearest_neighbours_Å": {"C–H": 1.08, "C–O": 1.23, "C–N": 1.36, "C–C": 1.39, "C–I": 2.1}, "neighbours": {"C1, C2, C3, C5, C6, C7, C9, C10, C11, C12, C13, C14 and C17": "1 H at 1.08 to 1.09 Å and 2 C at 1.39 to 1.40 Å (C–C–C 119 to 121°)", "C4 and C16": "2 C at 1.39 to 1.40 Å (120 to 121° apart) and 1 I at 2.10 to 2.11 Å", "C8": "2 C at 1.39 and 1.40 Å and 1 N at 1.43 Å", "C15 and C18": "3 C at 1.39 to 1.50 Å", "C19": "2 H at 1.09 Å (108° apart), 1 N at 1.48 Å and 1 C at 1.50 Å (N–C–C 111°)", "C20": "1 O at 1.23 Å, 1 N at 1.36 Å and 1 C at 1.50 Å", "H1, H2, H3, H4, H5, H6, H7, H8, H9, H10, H11, H12, H13, H14 and H15": "1 C at 1.08 to 1.09 Å", "O": "1 C at 1.23 Å", "N": "3 C (1 at 1.36, 1 at 1.43 and 1 at 1.48 Å)", "I1 and I2": "1 C at 2.10 to 2.11 Å"}, "lowest_mixture_of_other_formulas": [{"formula": "C", "share_of_atoms": 0.457}, {"formula": "CH4", "space_group": "I-43m", "share_of_atoms": 0.278, "formation_energy_eV_per_atom": -0.258, "structure_is_from": "the Materials Project"}, {"formula": "NH4I", "space_group": "P4/nmm", "share_of_atoms": 0.103, "formation_energy_eV_per_atom": -0.499, "structure_is_from": "the Materials Project"}, {"formula": "(H3O)I·2H2O", "space_group": "Cc", "share_of_atoms": 0.094, "formation_energy_eV_per_atom": -0.923, "structure_is_by_analogy": true}, {"formula": "NH4I3", "space_group": "Pnma", "share_of_atoms": 0.068, "formation_energy_eV_per_atom": -0.387, "structure_is_from": "the Materials Project"}], "energy_above_that_mixture_meV_per_atom": 236}, "structure": {"cell": {"a": 8.967, "b": 10.283, "c": 10.799, "alpha": 95.24, "beta": 102.2, "gamma": 106.45}, "sites": [["C", "2i", 0.0532, 0.2019, 0.2095], ["C", "2i", 0.0705, 0.4006, 0.3545], ["C", "2i", 0.0951, 0.6427, 0.6663], ["C", "2i", 0.1133, 0.8382, 0.8154], ["C", "2i", 0.1449, 0.3213, 0.2941], ["C", "2i", 0.1526, 0.9705, 0.4114], ["C", "2i", 0.1651, 0.8743, 0.3181], ["C", "2i", 0.189, 0.762, 0.7517], ["C", "2i", 0.1993, 0.3849, 0.9743], ["C", "2i", 0.2252, 0.5185, 0.0321], ["C", "2i", 0.2398, 0.9868, 0.5378], ["C", "2i", 0.2569, 0.3612, 0.8676], ["C", "2i", 0.2656, 0.795, 0.3517], ["C", "2i", 0.3073, 0.6284, 0.9819], ["C", "2i", 0.34, 0.9076, 0.5722], ["C", "2i", 0.3405, 0.4719, 0.8191], ["C", "2i", 0.3521, 0.8115, 0.4781], ["C", "2i", 0.365, 0.6066, 0.8738], ["C", "2i", 0.4309, 0.9224, 0.7093], ["C", "2i", 0.45, 0.7272, 0.82], ["H", "2i", 0.0757, 0.0335, 0.3861], ["H", "2i", 0.1123, 0.1418, 0.1617], ["H", "2i", 0.0981, 0.862, 0.2192], ["H", "2i", 0.1415, 0.4956, 0.4182], ["H", "2i", 0.1551, 0.5839, 0.6179], ["H", "2i", 0.1353, 0.2984, 0.0127], ["H", "2i", 0.1798, 0.5359, 0.1154], ["H", "2i", 0.2305, 0.0625, 0.6103], ["H", "2i", 0.2741, 0.3518, 0.3096], ["H", "2i", 0.2364, 0.2572, 0.8226], ["H", "2i", 0.2778, 0.7208, 0.2795], ["H", "2i", 0.3262, 0.7333, 0.025], ["H", "2i", 0.4311, 0.7503, 0.5047], ["H", "2i", 0.4326, 0.0173, 0.765], ["H", "2i", 0.4455, 0.0756, 0.2839], ["O", "2i", 0.4059, 0.2446, 0.1753], ["N", "2i", 0.3588, 0.8044, 0.7693], ["I", "2i", 0.2447, 0.0069, 0.9604], ["I", "2i", 0.4139, 0.4267, 0.6516]], "relaxed_in": "r²SCAN+rVV10", "before_relaxation": {"source": "a measured one from the Crystallography Open Database", "space_group": "P-1", "cell": {"a": 9.077, "b": 10.333, "c": 10.925, "alpha": 95.45, "beta": 101.5, "gamma": 106.2}, "sites": [["C", "2i", 0.0492, 0.1996, 0.2045], ["C", "2i", 0.0691, 0.3933, 0.3534], ["C", "2i", 0.0936, 0.649, 0.6631], ["C", "2i", 0.1145, 0.8403, 0.8158], ["C", "2i", 0.1406, 0.316, 0.2886], ["C", "2i", 0.1535, 0.9643, 0.4044], ["C", "2i", 0.1686, 0.8668, 0.316], ["C", "2i", 0.1867, 0.7653, 0.7483], ["C", "2i", 0.2142, 0.3944, 0.9756], ["C", "2i", 0.236, 0.5262, 0.0315], ["C", "2i", 0.2372, 0.984, 0.5294], ["C", "2i", 0.2676, 0.3707, 0.8683], ["C", "2i", 0.2676, 0.7903, 0.3521], ["C", "2i", 0.3112, 0.6355, 0.9792], ["C", "2i", 0.3352, 0.906, 0.5653], ["C", "2i", 0.3433, 0.4806, 0.8164], ["C", "2i", 0.3503, 0.8096, 0.4756], ["C", "2i", 0.365, 0.614, 0.8704], ["C", "2i", 0.424, 0.9242, 0.7011], ["C", "2i", 0.4468, 0.7342, 0.8154], ["H", "2i", 0.0861, 0.0176, 0.3797], ["H", "2i", 0.0982, 0.1465, 0.1604], ["H", "2i", 0.1109, 0.8525, 0.2306], ["H", "2i", 0.1315, 0.4751, 0.409], ["H", "2i", 0.1419, 0.5981, 0.6157], ["H", "2i", 0.1622, 0.3194, 0.0113], ["H", "2i", 0.1994, 0.5417, 0.1055], ["H", "2i", 0.2272, 0.0511, 0.5903], ["H", "2i", 0.2523, 0.3431, 0.3021], ["H", "2i", 0.2526, 0.2799, 0.8303], ["H", "2i", 0.2786, 0.7238, 0.2912], ["H", "2i", 0.3263, 0.7261, 0.0179], ["H", "2i", 0.4182, 0.7565, 0.4996], ["H", "2i", 0.4206, 0.0097, 0.7479], ["H", "2i", 0.464, 0.068, 0.2958], ["O", "2i", 0.4108, 0.2356, 0.1788], ["N", "2i", 0.355, 0.8076, 0.7625], ["I", "2i", 0.2465, 0.0064, 0.9586], ["I", "2i", 0.4132, 0.4364, 0.6491]]}}, "measured": ["Measured at 100 K: a = 9.077 Å, b = 10.333 Å, c = 10.925 Å, α = 95.45°, β = 101.50° and γ = 106.20° (Clayden et al., Organic & biomolecular chemistry, 2006; COD 7151214). The relaxed volume is 3.2% smaller. In the measured cell, the relaxed fractional coordinates put every atom but H within 0.14 Å of its measured place, and every H within 0.29 Å. A measured place of H is often rough, above all where it was found with X-rays, which hardly see H and put it too near the atom that it is bonded to."], "notes_on_the_results": {"notes": ["DFT reaches this structure both by itself and after a learned potential has taken the relaxation's first steps. No distortion of lower symmetry was looked for, except any that an order of spins or orbitals brings, so the crystal may be unstable against one.", "The strongest bonds, judged by their lengths, form separate C₂₀H₁₅ONI₂ groups, and the shortest contact between those is H–H at 2.23 Å. Between atoms other than H it is O–I at 3.00 Å.", "No moments survive from a start with parallel spins.", "The band gap is indirect, from a point near k = (−0.2, 0.17, 0.37) to the zone-boundary point k = (0.5, 0, −0.5). At their nearest, the two edges' k-points lie 0.27 Å⁻¹ apart. The least direct gap lies at a point near k = (−0.32, 0.04, 0.48). Here k is in the reciprocal axes of the conventional cell."]}, "run_times": {"relaxation_and_ground_state": ["The learned potential PET-MAD, first guess at the structure, which DFT may not use (78 atoms): 54 s on 4 vCPUs (AMD EPYC).", "r²SCAN+rVV10 single point, 3 runs (78 atoms, 12 k-points): from 13 s to 21 s (spin-polarised) on 16 vCPUs, summing to 54 s.", "r²SCAN+rVV10 relaxation, 4 runs (78 atoms): from 16 s (12 k-points, 2 steps) to 93 s (12 k-points, 15 steps) on 16 vCPUs, summing to 3.7 min.", "r²SCAN+rVV10 single point with band energies, 3 runs (78 atoms, 12 k-points): from 49 s (bands at 75 k-points) to 56 s (bands at 77 k-points) on 16 vCPUs (Intel Xeon), summing to 2.6 min.", "r²SCAN+rVV10+SOC single point with band energies (78 atoms, 12 k-points, bands at 16 k-points): 91 s on 16 vCPUs (Intel Xeon).", "Together these used 2.4 vCPU-hours."]}}